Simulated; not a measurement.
{"formula": "Nb2NiOsSn2", "space_group": "I-42d", "property": "Bader charges", "method": {"name": "r²SCAN, with Bader's analysis of the density", "program": "our DFT code", "known_error": "In our tests on over 100 crystals, our DFT code's and VASP's mean charges of an element differed by 0.01 e in the median, and by about 0.3 e at most, in perchlorates, where our DFT code's match a calculation with all the electrons."}, "notes": ["A Bader charge is not an oxidation state: in a salt it's usually smaller, and in an alloy it also counts how the atoms share the space.", "Our own script averages the atoms' charges, and gives any maximum of the density on a bond between two like atoms of a non-metal or metalloid to those atoms.", "The values leave out spin–orbit coupling.", "The remaining notes are on the crystal's structure and ground state.", "In an intermetallic compound, boride, carbide or silicide of a transition metal, the gap in r²SCAN can be too wide as well as too narrow."], "structure": {"cell": {"a": 6.11, "c": 12.181}, "sites": [["Nb", "8d", 0.2537, 0.25, 0.125], ["Ni", "4a", 0, 0, 0], ["Os", "4b", 0, 0, 0.5], ["Sn", "8d", 0.7656, 0.25, 0.125]], "relaxed_in": "r²SCAN", "starting_structure": "a calculated one from the Open Quantum Materials Database"}, "values": {"mean_charges_e": {"Nb": 1.22, "Ni": -1.01, "Os": -1.58, "Sn": 0.07}, "mean_basin_volumes_Å3": {"Nb": 15.7, "Ni": 16.3, "Os": 23.7, "Sn": 21.2}}, "ground_state": {"method": "r²SCAN", "program": "our DFT code", "energy_above_hull_meV_per_atom": 0, "magnetic_order": "none"}, "run_times": {"this_property": ["Our DFT code, r²SCAN single point with Bader charges (12 atoms, 200 k-points): 50 s on 4 vCPUs (Intel Xeon)."]}}